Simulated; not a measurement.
{"formula": "Zr3Ir2Pd", "space_group": "Cmmm", "property": "optical response and colour of a metal", "method": {"name": "r²SCAN", "program": "dft", "known_error": "In our tests on 21 metals, its reflectance near 633 nm missed the measured one by 4 percentage points in the median, but by 19 to 28 in copper, TiN and AuAl₂, and in an earlier test by 38 in VN."}, "notes": ["The spectrum is that of independent particles, without local fields or spin–orbit coupling. The free electrons' damping isn't calculated, but taken as 0.1 eV. The transitions between bands are smeared by 0.1 eV, and their lifetimes, which would smooth peaks and dips, are left out.", "A reflectance is a flat surface's at normal incidence, and the colour is that of its mirror reflection in daylight. They and ε are means over polarisations. The film is free-standing and has that mean ε, and the sunlight is AM1.5G. The sphere is far smaller than the wavelength, and a value for a range is a mean over photon energy. The dip is the lowest clear local minimum from 390 to 750 nm, and its place is only rough.", "The lowest plasmon is taken as the first energy at which ε₁ rises through zero with an ε₂ under 2, or under 5 if that zero is sharp. The strongest peak of energy loss can lie far higher. Over 8 eV ε₁ often grazes zero, so the plasmon can be many eV wide, and another zero could have counted. Its energy hasn't been tested against measurement."], "structure": {"cell": {"a": 4.839, "b": 14.412, "c": 3.1}, "sites": [["Zr", "2a", 0, 0, 0], ["Zr", "4i", 0, 0.332, 0], ["Ir", "4j", 0, 0.168, 0.5], ["Pd", "2c", 0.5, 0, 0.5]], "relaxed_in": "r²SCAN", "starting_structure": "a calculated one from the Alexandria database"}, "values": {"unscreened_plasma_energy_of_free_electrons_eV": 4.82, "least_unscreened_plasma_energy_over_polarisations_eV": 4.09, "polarisation_of_plasmon_and_onset": "along a", "lowest_plasmon_eV": 11.67, "interband_onset_eV": null, "reflectance_percent": {"450 nm": 38, "550 nm": 49, "633 nm": 61, "650 nm": 62}, "permittivity_at_633_nm": {"ε1": -6.3, "ε2": 14}, "dip_in_reflectance": {"wavelength_nm": 430, "reflectance_percent": 37}, "interband_ε2": {"0.5 eV": 110, "0.75 eV": 64, "1 eV": 37, "1.25 eV": 25, "1.5 eV": 21, "2 eV": 13, "3 eV": 11, "5 eV": 12}, "plasmonic_quality_−ε1/ε2_at_633_nm": 0.44, "colour_CIELAB": {"L*": 76, "a*": 6, "b*": 14, "C*": 15}, "sunlight_absorbed_by_an_opaque_piece_percent": 39, "daylight_through_a_10_nm_film_percent": 35, "width_of_hyperbolic_range_eV": 0.0, "absorption_of_a_small_sphere_in_water_um2_per_um3": {"400 to 700 nm": 19, "700 to 1350 nm": 4.9}, "mean_interband_ε2_from_800_to_2500_nm": 46}, "ground_state": {"method": "r²SCAN", "program": "dft", "energy_above_hull_meV_per_atom": 94, "magnetic_order": "none"}, "notes_on_the_results": {"notes": ["The free electrons' plasma energy is 4.82 eV (5.3 along a, 4.1 along b and 4.9 along c). The plasmon is given for light polarised along a, where the crystal conducts best. That polarisation's ε₁ first rises through zero at 2.39 eV, but with an ε₂ of 7.7 that is too damped to count as a plasmon. The lowest zero that is sharp, or has little loss, is the plasmon at 11.67 eV.", "Up to 8 eV, the mean ε₂ of the transitions between bands has a local peak of 18 at 4.3 eV. For light polarised along a, the ε₂ of the transitions between bands is already over 1 at 0.3 eV, the lowest energy that is looked at, so no onset is given. A clear window, in which it stays under 1 just above the plasmon, is looked for only where the plasmon lies under 5 eV.", "At 633 nm, by axis, ε is −6.7 + 11i along a, −10 + 12i along b and −2.2 + 20i along c. Depending on the polarisation, it reflects 60% along a, 67% along b and 56% along c, a contrast of 10 points by the unrounded values.", "Between 0.5 and 5 eV, a small sphere of it in water absorbs with its most prominent peak at 2.34 eV, where its cross-section for each volume is 24 μm² per μm³ and ε is −1.8 + 7.8i for the polarisation that absorbs most. By 5 eV that cross-section has risen further, to 45. The sphere's plasmon needs ε₁ near −3.5 and a small ε₂.", "From 4.15 eV to 4.58 eV, ε₁ is negative for one polarisation and positive for another, and that is the widest of several such stretches. But to count as hyperbolic it has to be larger in size than ε₂ in both, and no such range is 0.05 eV wide. Within that stretch it comes nearest at 4.37 eV, where ε is 2.7 + 19i along a, 3.2 + 18i along b and −2.8 + 16i along c."]}, "run_times": {"this_property": ["r²SCAN single point with independent-particle optics (6 atoms, 540 k-points, 270-point k-mesh for the optics, 109 bands, k·p interpolation between the k-points): 1.7 min on 4 vCPUs (Intel Xeon)."]}}